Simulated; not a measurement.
{"formula": "SiP2", "space_group": "Pa-3", "property": "dilute substitutional solute", "of": {"solute": "Sb"}, "method": {"name": "r²SCAN supercell, relaxed in a fixed cell and corrected for its strain", "program": "dft", "known_error": "In pure non-magnetic metals, plain r²SCAN missed 22 measured heats of solution by 0.13 eV on average and up to 0.5, 32 changes of volume by 0.6 Å³ and up to 3.8, with transition metals' the worst, and 18 bindings with a vacancy by 0.07 eV and up to 0.2, and all three heats at saturation were 0.3 to 0.7 eV too high; no compound was checked."}, "notes": ["One atom of Sb took the place of one of Si or P in a supercell of 48 atoms that repeats every 9.9 Å, and the atoms were relaxed in the fixed cell. Each of two unlike sites was calculated.", "The remaining notes are on the crystal's structure and ground state.", "A real form can lie above another if it is made at high pressure or temperature. DFT can also misrank two forms, as r²SCAN puts rutile above anatase, and hcp Co above bcc."], "caution": "Some of these results are doubtful; see the notes after them.", "structure": {"cell": {"a": 5.725}, "sites": [["Si", "4a", 0, 0, 0], ["P", "8c", 0.3914, 0.3914, 0.3914]], "relaxed_in": "r²SCAN", "starting_structure": "a measured one from the Crystallography Open Database"}, "values": {"replaces": "Si", "heat_of_solution_from_its_element_eV": 1.11, "chemical_potential_of_the_replaced_atom_for_that_heat_from_its_element_eV": -0.43, "heat_of_solution_at_saturation_eV": 1.11, "change_of_volume_Å3_per_solute_atom": 13.9, "strongest_binding_with_a_neighbouring_vacancy_that_is_not_rare_at_that_chemical_potential_eV": null}, "ground_state": {"method": "r²SCAN", "program": "dft", "energy_above_hull_meV_per_atom": 14, "magnetic_order": "none"}, "notes_on_the_results": {"notes": ["With a lone vacancy of Si, a check fails. It seems to shift the Fermi level of so small a supercell, which can make its energy far too high. So any figure below for the binding energy is only as calculated, and doesn't count as a value.", "Its heat of solution on Si is 1.11 eV, counted from rhombohedral Sb (space group R-3m). That is for the growth of the host that favours the solute most, with a chemical potential, counted from the element at 0 K, of −0.43 eV for Si, in equilibrium with elemental P. The heat would be 1.64 eV on P, in the growth that favours each. So those differences needn't be site preferences. The Sb prefers the site of Si to that of P by 0.60 eV where the host is grown poorest in Si, and the site of Si to that of P by 0.39 eV where it is poorest in P. None of the compounds of Sb that were calculated would form first in that growth, so the heat at saturation is the same. The higher the heat at saturation, the less dissolves.", "With the Sb on Si, relaxing moves the nearest atoms: 6 P by 0.17 Å outwards. The Sb stays on the site, and as nearest neighbours has 6 P at 2.58 Å. By the cell's stress and the host's bulk modulus, each atom of Sb would swell the crystal by 13.9 Å³, or 89% of a mean atom's volume. For the fixed cell's strain, 0.07 eV has been taken off its energy there. For a large misfit, larger cells changed the heats by up to 0.2 eV in our three tests, and may change them by more. This state has no moments, and no run started with one on the solute.", "On P the Sb would change the volume by +12.2 Å³, and has 1 P at 2.41 Å and 3 Si at 2.56 Å.", "Its binding energy with a vacancy of P at 2.41 Å is 0.31 eV, so they attract. There the Sb, which is on Si, moves 0.27 Å towards the empty site. With other neighbours it is 0.45 eV for Si at 4.05 Å and 0.38 eV for Si at 4.05 Å. Each is counted from the solute and the vacancy in cells of their own, with every cell corrected for its strain. A lone vacancy takes 1.69 eV on P and 2.78 eV on Si, in the growth for which the heat of solution is given. A kind that takes over 0.3 eV more than the cheapest is rare, and its binding doesn't count.", "No site between the atoms was calculated. Each cell was relaxed again after the Sb, or a lone vacancy's neighbour, had been pushed 0.3 Å off its place, so that no symmetry could hold it. That gained no more than 0.02 eV. A lower form may still have been missed. Zero-point motion and the entropy of vibrations are left out.", "The remaining notes are on the crystal's structure and ground state.", "The crystal lies 14 meV per atom above another structure of this formula, one from the Materials Project in space group Pbam, whose strongest bonds, judged by their lengths, form layers."]}, "run_times": {"this_property": ["Choice of a supercell: 2 s on 16 vCPUs (Intel Xeon).", "r²SCAN single point, 3 runs (12 atoms, 864 k-points): 12 to 13 s each on 4 vCPUs (AMD EPYC), summing to 37 s.", "r²SCAN single point, 7 runs (6×6×6 k-mesh): from 23 s to 2.2 min (both of those: 47 atoms) on 16 vCPUs (AMD EPYC), summing to 7.9 min.", "r²SCAN relaxation in a fixed cell, 21 runs (3×3×3 k-mesh): from 7 s (48 atoms, 4 steps) to 2.2 min (47 atoms, 7 steps) on 16 vCPUs, summing to 8.6 min.", "Together these used 4.5 vCPU-hours.", "Its runs, timed or not, include those on the perfect crystal, but not any shared ones behind its elements' energies and its competing phases."]}}